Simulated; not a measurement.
{"formula": "Mg2VO3", "space_group": "P-3m1", "property": "surface energy and band edges", "of": {"face": "(1 0 -1 1)", "termination": "half a plane of O, with half a plane of V at 0.39 Å, half a plane of O at 0.78 Å and Mg at 1.20 Å beneath it as cut"}, "method": {"name": "r²SCAN+U (U = 1 eV on V) on a slab, with HSE06 for the band edges that are marked so", "program": "dft"}, "notes": ["The cut isn't flat, but goes round some atoms.", "The cut breaks 21.4 Mg–O (2.07 to 2.11 Å) and 8.5 V–O (2.16 Å) bonds per nm², for the two new faces together.", "With a U, the d or f electrons at a face may have several states, and no other was sought.", "The slab is bare and stoichiometric. A learned potential (PET-OMat) chose its cut and starting positions, from which r²SCAN+U relaxed it, with its middle held.", "The remaining notes are on the crystal's structure and ground state.", "In our tests on oxides, the gap in r²SCAN with a U missed measured ones by 0.5 eV on average, and was about as often too wide as too narrow.", "r²SCAN+U can choose the wrong magnetic order, or give one to a crystal that really has none."], "caution": "Some of these results are doubtful; see the notes after them.", "values": {"surface_energy_J_per_m2": null, "ionisation_energy_eV": null, "electron_affinity_eV": null}, "structure": {"cell": {"a": 2.983, "c": 7.427}, "sites": [["Mg", "2d", "1/3", "2/3", 0.3367], ["V", "1a", 0, 0, 0], ["O", "1b", 0, 0, 0.5], ["O", "2d", "1/3", "2/3", 0.8229]], "relaxed_in": "r²SCAN+U (U = 1 eV on V)", "starting_structure": "a calculated one from the Open Quantum Materials Database", "slab": {"atoms": 192, "thickness_A": 19.6, "surface_cell": {"a": 5.95, "b": 15.74, "gamma": 90.0}}}, "ground_state": {"method": "r²SCAN+U", "program": "dft", "energy_above_hull_meV_per_atom": 0, "magnetic_order": "antiferromagnetic"}, "notes_on_the_results": {"notes": ["The slab, or the cell that it's set against, may not have kept the crystal's state of spins and orbitals, since the slab has under a quarter of that cell's gap. So its figures are unreliable, and none is given as a value.", "The remaining notes are on the crystal's structure and ground state.", "The lowest calculated mixture of competing phases rests on the fitted energy of V, with which that metal's compounds are usually off by 0.1 eV for each of its atoms, and seldom by over 0.3. Alloys and other metal-rich compounds of V are left out in r²SCAN+U, and one of them might lower the mixture.", "A non-collinear magnetic order, of which none was calculated, is likely to be lower.", "In its magnetic order, a distortion strains the crystal by up to 0.3% and shifts atoms by up to 0.05 Å, which is averaged out in the structure that is given."], "on_the_method": {"known_error": "None applies, since it gives no value."}}, "run_times": {"this_property": ["The learned potential PET-OMat, first guess at the structure, which DFT may not use (24 atoms): 11 s on 4 vCPUs (Intel Xeon).", "The learned potential PET-OMat, screening and relaxations of candidate slabs, 5 runs: from 9 s (at most 96 atoms) to 4.0 min (at most 200 atoms, 5 faces) on 16 vCPUs (AMD EPYC), summing to 8.6 min.", "r²SCAN+U relaxation in a fixed cell, 6 runs (spin-polarised, cell with vacuum): from 39 s (72 atoms, 6 k-points, 6 steps) to 12 min (192 atoms, 8 k-points, 6 steps) on 16 vCPUs (AMD EPYC), summing to 26 min.", "r²SCAN+U single point, 12 runs (spin-polarised): from 12 s (24 atoms, 72 k-points) to 7.7 min (192 atoms, 10 k-points, cell with vacuum) on 16 vCPUs (AMD EPYC), summing to 22 min.", "r²SCAN+U single point with band energies, 3 runs (spin-polarised, cell with vacuum): from 3.2 min (72 atoms, 20 k-points, bands at 29 k-points) to 14 min (192 atoms, 10 k-points, bands at 22 k-points) on 16 vCPUs (AMD EPYC), summing to 22 min.", "r²SCAN+U single point with band energies (24 atoms, 36 k-points, bands at 1 k-point, spin-polarised): 15 s on 4 vCPUs (AMD EPYC).", "HSE06 single point with band energies (24 atoms, 36 k-points, bands at 2 k-points, spin-polarised): 50 s on 16 vCPUs (AMD EPYC).", "HSE06 single point, unfinished (72 atoms, 6 k-points, spin-polarised, cell with vacuum): 7.5 h on 16 vCPUs (AMD EPYC).", "HSE06 single point (120 atoms, 6 k-points, spin-polarised, cell with vacuum): 3.6 h on 32 vCPUs (AMD EPYC).", "HSE06 single point (48 atoms, 6 k-points, spin-polarised, cell with vacuum): 39 min on 16 vCPUs (AMD EPYC).", "Together these used 267 vCPU-hours.", "These runs were for 3 cuts of its faces together."]}}